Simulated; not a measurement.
{"formula": "CaFe2Si3", "space_group": "Cmcm", "property": "altermagnetism and spin splitting", "method": {"name": "r²SCAN", "program": "dft", "known_error": "Its classing of a given order agreed with a second analysis for all 137 antiferromagnets in our tests, so it is as sure as the calculated order and structure."}, "notes": ["The remaining notes are on the crystal's structure and ground state.", "r²SCAN puts the magnetic metals Cr, Fe and Co too low in energy beside many of their compounds, so one that has been made can seem unstable, most of all where that element is among its competing phases.", "r²SCAN can give a metal moments that are too large, or that the real one lacks, and can choose the wrong order."], "structure": {"cell": {"a": 9.654, "b": 7.421, "c": 4.927}, "sites": [["Ca", "4c", 0, 0.1597, 0.25], ["Fe", "8e", 0.3008, 0, 0], ["Si", "4c", 0, 0.5741, 0.25], ["Si", "8g", 0.1929, 0.7771, 0.25]], "relaxed_in": "r²SCAN", "starting_structure": "a calculated one from the Alexandria database"}, "values": {"is_altermagnet": false, "largest_spin_moment_within_a_sphere_μB": 1.55}, "ground_state": {"method": "r²SCAN", "program": "dft", "energy_above_hull_meV_per_atom": 21, "magnetic_order": "antiferromagnetic"}, "notes_on_the_results": {"notes": ["In the calculated order, spins are parallel out to 2.46 Å, and opposed in all of the Fe–Fe pairs at 3.84 Å and in all at 4.56 Å. The real crystal's pattern can be another.", "It isn't an altermagnet, since an inversion takes one spin's atoms to the other's, which makes the two spins' bands the same at every k-point. None of the orders that were searched is one."]}}